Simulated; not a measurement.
{"formula": "Sc3Ge7", "space_group": "Cmmm", "property": "orbital make-up of the electronic states", "method": {"name": "r²SCAN, with Löwdin's projections of the states", "program": "our DFT code", "known_error": "In our tests on 61 crystals, our DFT code and VASP agreed within 0.05 eV on a centre and 1 point on a share nine times in ten, but another choice of orbitals often changes a share by 10 to 60% of itself, and typically moves a centre by 0.1 eV, or by 0.3 for an early metal's d and 0.7 for a metal's p."}, "notes": ["Our DFT code projects the states on free atoms' orbitals, made orthogonal by Löwdin's method, and our own script averages over energy, so counts and shares are approximate.", "A shell's centre is the mean energy of the middle 80% of its filled states, over all its element's atoms, and its marks are the means around their 10% and 90% points. Its count includes its share of the bonds, so a formally empty shell has one too.", "Energies are from the Fermi level, and states are counted down to −17 eV. A shell may have gaps between its marks, so its centre is a mean and needn't be a level. Weight in a distant band can pull a mark far out, and the centre too.", "Densities of states are of both spins, and are converged to about 5%, except beside narrow peaks and in dips. Those at the Fermi level are averaged over about 0.1 eV, so beside a steep edge they take in its tail.", "The rest of the states lies in shells that aren't named, such as most elements' outer s, or in no orbital, as between the atoms. Most metals' empty p shells aren't projected on, so their neighbours' counts and shares take in part of that weight.", "The d shell of Sc is wide enough to take in part of the neighbours' states, so its weight in the filled states and at the Fermi level can be too high."], "values": {"filled_shells": {"Sc 3d": {"electrons_per_atom": 2.0, "centre_eV": -2.32, "lower_mark_eV": -7.5, "upper_mark_eV": -0.4}, "Ge 4s": {"electrons_per_atom": 1.5, "centre_eV": -8.47, "lower_mark_eV": -11.7, "upper_mark_eV": -3.2}, "Ge 4p": {"electrons_per_atom": 2.7, "centre_eV": -3.57, "lower_mark_eV": -9.0, "upper_mark_eV": -1.0}}, "states_at_the_fermi_level_per_eV_per_atom": 0.32, "mean_states_per_eV_per_atom_in_ranges_from_the_fermi_level": {"−1.5 to 0 eV": 0.4, "−0.3 to 0 eV": 0.34, "0 to 0.3 eV": 0.3, "0 to 1.5 eV": 0.47}, "shares_at_the_fermi_level_percent": {"Ge 4p": 48, "Sc 3d": 39, "Ge 4s": 10, "the rest": 3}, "states_at_the_fermi_level_per_eV_per_atom_of_its_element": {"Sc 3d": 0.42, "Ge 4s": 0.043, "Ge 4p": 0.22}}, "structure": {"cell": {"a": 3.843, "b": 24.123, "c": 3.91}, "sites": [["Sc", "2a", 0, 0, 0], ["Sc", "4j", 0, 0.3144, 0.5], ["Ge", "2c", 0.5, 0, 0.5], ["Ge", "4i", 0, 0.2156, 0], ["Ge", "4i", 0, 0.4045, 0], ["Ge", "4j", 0, 0.0944, 0.5]], "relaxed_in": "r²SCAN", "starting_structure": "a calculated one from the Open Quantum Materials Database"}, "ground_state": {"method": "r²SCAN", "program": "our DFT code", "energy_above_hull_meV_per_atom": 83, "magnetic_order": "none"}, "notes_on_the_results": {"notes": ["Within 1.5 eV of the Fermi level the density of states, per eV and atom and averaged over about 0.1 eV, is highest (0.69) at the upper end of that range. Within 1.5 eV of the Fermi level it is lowest (0.28) at +0.15 eV."]}, "run_times": {"this_property": ["Our DFT code, r²SCAN single point with density of states (10 atoms, 9×9×9 k-mesh, 17×17×17 k-mesh for the density of states): 48 s on 16 vCPUs (AMD EPYC)."]}}